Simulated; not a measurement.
{"formula": "Ni3Rh2Ir2", "space_group": "C2/m", "property": "magnetic moments under pressure", "method": {"name": "r²SCAN, from cells of slightly less and more volume with the shape and atoms relaxed, at 0 K", "program": "dft", "known_error": "In our tests of r²SCAN on three strongly magnetic metals, the net moment's fall with pressure was within 12% of the measured one in two of them, but three times too small in YFe₂, and in 29 crystals whose d ln m/d ln V was 1 or more, another meta-GGA found no magnetic order in half, and typically differed by a factor of two in the rest."}, "notes": ["The values leave out spin–orbit coupling.", "The remaining notes are on the crystal's structure and ground state.", "r²SCAN can give a metal moments that are too large, or that the real one lacks, and can choose the wrong order."], "values": {"log_moment_slope_with_log_volume": 5.16, "hydrostatic_bulk_modulus_GPa": 263}, "structure": {"cell": {"a": 8.321, "b": 3.66, "c": 5.845, "beta": 97.16}, "sites": [["Ni", "2a", 0, 0, 0], ["Ni", "4i", 0.1444, 0, 0.431], ["Rh", "4i", 0.4305, 0, 0.2855], ["Ir", "4i", 0.2845, 0, 0.8495]], "relaxed_in": "r²SCAN", "starting_structure": "a calculated one from the Alexandria database"}, "ground_state": {"method": "r²SCAN", "program": "dft", "energy_above_hull_meV_per_atom": 36, "magnetic_order": "ferromagnetic"}, "notes_on_the_results": {"notes": ["With 2% less and more volume (steps of 0.02 in ln V), and the shape and atoms relaxed, in the same magnetic order, the pressure changes by +5.55 and −4.98 GPa, which is a bulk modulus of 263 GPa. Each 1% of volume changes a by 0.32%, b by 0.34% and c by 0.35%, and the angles too.", "The integral of the spin density's size, which is 0.45 μB per atom, changes by −10.27% when squeezed and by +10.36% when stretched, so d ln m/d ln V is 5.16. The net moment changes by −0.274 and +0.277 μB per formula unit."]}, "run_times": {"this_property": ["r²SCAN relaxation in a fixed cell, 7 runs (7 atoms, 980 k-points, spin-polarised): from 26 s (3 steps) to 86 s (4 steps) on 16 vCPUs, summing to 6.8 min."]}}